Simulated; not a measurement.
{"formula": "Y3Zn9Sn2", "space_group": "Immm", "property": "plasma frequency and Fermi velocity", "method": {"name": "r²SCAN", "program": "The DFT code and BoltzTraP2 26.3.1", "known_error": "In our tests on 28 metals, its plasma frequencies missed the measured ones by 13% in the median and were mostly too high, most of all in the magnets Fe and FeSn, at 1.7 and 2.6 times the measured."}, "notes": ["BoltzTraP2 interpolated the bands from 2392 irreducible k-points. The sums over the Fermi surface are at 300 K, without spin–orbit coupling. The plasma frequency is Drude's, unscreened. All electrons are taken to have one mean free path λ, which isn't calculated. Correlations that make electrons heavier are left out."], "values": {"plasma_frequency_eV": 3.97, "rms_fermi_velocity_1e5_m_per_s": 5.82, "resistivity_times_mean_free_path_1e-16_ohm_m2": 19.7, "lowest_plasma_frequency_eV": 3.43, "highest_plasma_frequency_eV": 4.7, "resistivity_times_mean_free_path_along_best_axis_1e-16_ohm_m2": 15.0, "resistivity_times_mean_free_path_along_worst_axis_1e-16_ohm_m2": 24.7}, "structure": {"cell": {"a": 4.212, "b": 9.954, "c": 12.646}, "sites": [["Y", "2a", 0, 0, 0], ["Y", "4i", 0, 0, 0.307], ["Zn", "2d", 0.5, 0, 0.5], ["Zn", "8l", 0, 0.2665, 0.1582], ["Zn", "8l", 0, 0.3784, 0.3377], ["Sn", "4h", 0, 0.2091, 0.5]], "relaxed_in": "r²SCAN", "starting_structure": "a calculated one from the Alexandria database"}, "ground_state": {"method": "r²SCAN", "program": "dft", "energy_above_hull_meV_per_atom": 78, "magnetic_order": "none"}, "notes_on_the_results": {"notes": ["The plasma frequency is 4.70 eV along a, 3.67 along b and 3.43 along c, with a root mean square of 3.97. On their own k-mesh, these sums have 0.34 states per eV and atom at the Fermi level.", "The resistivity times λ is 15.0 × 10⁻¹⁶ Ω m² along a, 22.1 along b and 24.7 along c, with a harmonic mean of 19.7."]}, "run_times": {"this_property": ["r²SCAN single point with band energies, 10 runs (14 atoms, 160 k-points): from 18 s (bands at 320 k-points) to 83 s (bands at 1,196 k-points) on 16 vCPUs, summing to 7.4 min.", "BoltzTraP2, band interpolation and Boltzmann transport, 5 runs (14 atoms): from 3 s (8 bands, 54 irreducible k-points) to 31 s (9 bands, 2,392 irreducible k-points) on 4 vCPUs (Intel Xeon), summing to 52 s.", "Together these used 2.0 vCPU-hours."]}}